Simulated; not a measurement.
{"formula": "KTlRuO4", "space_group": "P-1", "property": "relaxed structure and formation energy", "method": {"name": "r²SCAN+rVV10", "program": "our DFT code", "known_error": "On layered crystals in our tests, it missed measured formation enthalpies by 0.08 eV per atom and volumes by 1.9% on average. Its competing phases and elements may have used any of our builds. Put on one zero, their energies agreed within 0.13 meV per atom in nine of ten, but about one magnetic run in fifty ended in another state."}, "notes": ["A learned potential took the relaxation's first steps, and DFT finished it. No distortion of lower symmetry was looked for, except any that an order of spins or orbitals brings, so the crystal may be unstable against one.", "The values with spin–orbit coupling rest on a further run, with no atom moved and the spins started along c. All the others leave it out. In our tests on six compounds, our DFT code and VASP differed by 0.01 eV per atom on average in the coupling's effect on the formation energy.", "The hull is built from a list of measured and predicted phases of these elements, in the same method. Most of those were relaxed by a learned potential and then loosely by DFT, which in a few left the potential's cell as it was.", "In our tests the cohesive energies of 22 transition metals missed by 0.4 eV per atom on average, and a compound carries its elements' errors in proportion.", "Without spin–orbit coupling, which lowers free atoms of Tl, Pb, Bi and Po, the cohesive energy is too high.", "A label such as O1 counts that element's sites, in the structure's order.", "The formation energy is relative to bcc K, hcp Tl, hcp Ru and O₂ molecules.", "Our list of phases has no other structure of this formula, so none was compared.", "Without a U, the gap in r²SCAN+rVV10 of a compound with moments on an open d shell can be several times too narrow.", "The magnetic orders were compared without spin–orbit coupling, which is strong on Ru, and can change which is lowest.", "r²SCAN+rVV10 can choose the wrong magnetic order, or give one to a crystal that really has none."], "caution": "Some of these results are doubtful; see the notes after them.", "values": {"formation_energy_eV_per_atom": -1.227, "energy_above_hull_meV_per_atom": 52, "cohesive_energy_eV_per_atom": 4.28, "band_gap_eV": 1.05, "gap_is_direct": false, "least_direct_gap_eV": 1.09, "density_g_per_cm3": 5.88, "volume_Å3_per_atom": 16.47, "magnetic_order": "antiferromagnetic", "kind_of_order_is_decided_in_this_method": true, "net_moment_μB_per_formula_unit": 0.0, "formation_energy_with_spin_orbit_eV_per_atom": -1.204, "band_gap_with_spin_orbit_eV": 1.02, "dimensions_of_bonding": 3, "is_polar": false, "nearest_neighbours_Å": {"Ru–O": 1.76, "K–O": 2.62, "Tl–O": 2.64}, "neighbours": {"K": "8 O at 2.62 to 3.11 Å", "Tl": "7 O at 2.64 to 3.16 Å [2 more O at 3.42 to 3.45 Å]", "Ru": "5 O (4 at 1.76 to 1.83 and 1 at 2.20 Å) [RuO₅ trigonal bipyramid]", "O1": "1 Ru at 1.83 Å, 2 K at 2.62 and 2.81 Å and 2 Tl at 2.64 and 2.95 Å", "O2": "1 Ru at 1.76 Å, 2 Tl at 2.72 and 2.86 Å and 2 K at 2.74 and 3.11 Å", "O3": "2 Ru at 1.82 and 2.20 Å (104° apart), 2 K at 2.81 and 3.05 Å and 1 Tl at 3.16 Å", "O4": "1 Ru at 1.77 Å, 2 Tl at 2.64 and 3.14 Å and 2 K at 2.71 and 2.75 Å"}, "shortest_distances_of_other_pairs_Å": {"Ru–Ru": 3.17, "Tl–Tl": 3.31, "Tl–Ru": 3.49, "K–Ru": 3.53, "K–Tl": 3.53, "K–K": 3.95}, "lowest_mixture_of_other_formulas": [{"formula": "KRuO3", "space_group": "P6_3/mmc", "share_of_atoms": 0.714, "formation_energy_eV_per_atom": -1.472, "structure_is_from": "our own calculations"}, {"formula": "Tl4O3", "space_group": "P2_1/m", "share_of_atoms": 0.167, "formation_energy_eV_per_atom": -0.764, "structure_is_from": "the Materials Project"}, {"formula": "Tl2O3", "space_group": "Ia-3", "share_of_atoms": 0.119, "formation_energy_eV_per_atom": -0.844, "structure_is_from": "the Materials Project"}], "energy_above_that_mixture_meV_per_atom": 52}, "structure": {"cell": {"a": 5.878, "b": 6.726, "c": 7.025, "alpha": 100.94, "beta": 114.12, "gamma": 105.05}, "sites": [["K", "2i", 0.0838, 0.2623, 0.3662], ["Tl", "2i", 0.3944, 0.2554, 0.019], ["Ru", "2i", 0.2588, 0.7848, 0.3139], ["O", "2i", 0.0681, 0.392, 0.7356], ["O", "2i", 0.1328, 0.8738, 0.0854], ["O", "2i", 0.3447, 0.9701, 0.5804], ["O", "2i", 0.4047, 0.5874, 0.2971]], "relaxed_in": "r²SCAN+rVV10", "before_relaxation": {"source": "a calculated one from the Alexandria database", "space_group": "P2_1/m", "cell": {"a": 7.135, "b": 6.236, "c": 8.227, "beta": 110.6}, "sites": [["K", "2e", 0.1228, 0.25, 0.3733], ["Tl", "2e", 0.5014, 0.25, 0.8589], ["Ru", "2e", 0.6292, 0.25, 0.3707], ["O", "2e", 0.3889, 0.25, 0.1995], ["O", "2e", 0.6154, 0.25, 0.5826], ["O", "4f", 0.2353, 0.5185, 0.6641]]}}, "notes_on_the_results": {"notes": ["The crystal's relaxation began in space group P2_1/m with 14 atoms in the primitive cell, and didn't keep that symmetry.", "Through its 7 O, Tl shares a face with 1 Tl, edges with 1 Tl and 2 Ru, and corners with 4 Ru. Through its 5 O, Ru shares edges with 2 Tl and 1 Ru, and corners with 4 Tl. That count leaves out K.", "The pattern of the opposed spins is in doubt, since the order that was lowest in rougher runs seems to lack a change of structure by which the ground state gained.", "The band gap is indirect, from a point near k = (0.29, 0, −0.28) to a point near k = (−0.19, 0.25, 0.49). The least direct gap lies at a point near k = (−0.43, 0.22, 0.28). Here k is in the reciprocal axes of the conventional cell."]}, "run_times": {"relaxation_and_ground_state": ["The learned potential PET-MAD, first guess at the structure, which DFT may not use (14 atoms): 14 s on 4 vCPUs (AMD EPYC).", "Our DFT code, r²SCAN+rVV10 single point, 2 runs (14 atoms): 11 s (48 k-points, light settings) and 18 s (36 k-points, spin-polarised) on 4 vCPUs (Intel Xeon).", "Our DFT code, r²SCAN+rVV10 single point, 35 runs (spin-polarised): from 5 s (14 atoms, 48 k-points, light settings) to 2.1 min (28 atoms, 100 k-points) on 16 vCPUs, summing to 11 min.", "Our DFT code, r²SCAN+rVV10 relaxation, 12 runs (spin-polarised): from 6 s (14 atoms, 36 k-points, 2 steps) to 7.2 min (28 atoms, 75 k-points, 33 steps) on 16 vCPUs, summing to 13 min.", "Our DFT code, r²SCAN+rVV10 single point with band energies, 4 runs (14 atoms, spin-polarised): from 16 s (36 k-points, bands at 15 k-points) to 35 s (210 k-points, bands at 53 k-points) on 16 vCPUs, summing to 1.9 min.", "Our DFT code, r²SCAN+rVV10+SOC single point with band energies (14 atoms, 36 k-points, bands at 15 k-points): 45 s on 16 vCPUs (Intel Xeon).", "Together these used 7.1 vCPU-hours."]}}